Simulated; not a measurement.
{"formula": "Lu6Ge4O17", "space_group": "P2/c", "property": "point defect", "of": {"defect": "F on O's site", "site": ["O", "4g", 0.4855, 0.4229, 0.6126]}, "method": {"name": "r²SCAN supercell at one k-point, searched from several starting structures in PBEsol, corrected for its size, and set against HSE06's band edges", "program": "VASP 6.6.1, with our DFT code for the band edges and the permittivity, and pydefect 0.10.1 for the correction", "known_error": "Twenty donors' levels were 0.15 eV from measured ones on average, but the seven deeper than 0.1 eV were 0.4 off and the worst 1.4; formation energies were 0.5 eV off for Schottky and Frenkel pairs, nearly all in halides, and a like calculation of neutral oxygen vacancies was 0.8 eV off."}, "notes": ["The remaining notes are on the crystal's structure and ground state.", "The gap in r²SCAN is typically 20 to 30% too narrow, by our tests."], "caution": "Some of these results are doubtful; see the notes after them.", "structure": {"cell": {"a": 10.89, "b": 6.868, "c": 10.528, "beta": 111.58}, "sites": [["Lu", "4g", 0.073, 0.1617, 0.4266], ["Lu", "4g", 0.3304, 0.4053, 0.6946], ["Lu", "4g", 0.4515, 0.2533, 0.0256], ["Ge", "4g", 0.117, 0.3613, 0.8967], ["Ge", "4g", 0.2764, 0.0761, 0.229], ["O", "2e", 0, 0.5296, 0.25], ["O", "4g", 0.0549, 0.1558, 0.9488], ["O", "4g", 0.1286, 0.1426, 0.2482], ["O", "4g", 0.1461, 0.4477, 0.5128], ["O", "4g", 0.2573, 0.1122, 0.6119], ["O", "4g", 0.2597, 0.3239, 0.8623], ["O", "4g", 0.344, 0.2764, 0.1722], ["O", "4g", 0.4005, 0.0222, 0.3872], ["O", "4g", 0.4855, 0.4229, 0.6126]], "relaxed_in": "r²SCAN", "starting_structure": "a measured one from the Crystallography Open Database"}, "values": {"host_band_gap_eV": 5.38, "stable_charges": [1, -1], "transition_levels": [{"charges": "+1/-1", "above_valence_band_eV": 4.29, "below_conduction_band_eV": 1.09}], "formation_energy_with_fermi_level_at_valence_band_top_eV": {"+1": -2.61, "0": 2.35, "-1": 5.97}, "formation_energy_with_fermi_level_in_mid_gap_eV": 0.08, "growth_for_these_energies": {"favours_the_defect": "most", "chemical_potentials_from_elements_at_0_K_eV": {"F": -4.28, "O": -2.97}, "in_equilibrium_with": ["the phases into which the crystal would decompose, in its place", "elemental Ge", "solid Lu₂O₃ from the Materials Project", "solid Lu₂Ge₂O₇ (structure by analogy)", "solid LuOF from the Materials Project"]}}, "ground_state": {"method": "r²SCAN", "program": "our DFT code", "energy_above_hull_meV_per_atom": 14, "magnetic_order": "none"}, "notes_on_the_results": {"notes": ["Charges from +1 to −1 were calculated, in a supercell of 108 atoms whose images lie 12.0 Å apart. There, at one mean-value k-point, away from Γ, VASP relaxed 13 defect structures with PBEsol, and then, with r²SCAN, the best at each charge that the defect held. A relaxation stops, often at its first step in the second functional, once it is predicted to gain under 4 meV more in the first or 8 meV in the second, and that gain is counted. One that runs out of steps may have up to 50 meV left. The size correction (after Kumagai and Oba) uses a static permittivity of 9.1 to 12.0 by axis. Of three sites it is on the one that is lowest at a charge of +1, by 0.80 and 0.99 eV in PBEsol. Its other charges were started only there, and on another site its levels may differ. Of the nine sites that O has, only three were calculated.", "Aligned by the mean electrostatic potential, HSE06's valence-band top lies 0.88 eV below r²SCAN's, and its conduction-band bottom 0.36 eV above r²SCAN's, whose gap is 4.14 eV with the supercell's settings. Unless it is said below, a deep level stays put while those edges move, so its depth changes by that edge's shift.", "The level (+1/−1) takes more than one electron at once (negative U), and there the charge 0 lies 0.67 eV higher.", "At a charge of +1, it has 4 Lu at 2.27 to 2.64 Å and 3 O at 2.67 to 2.75 Å, where O had 4 Lu at 2.16 to 2.38 Å and 3 O at 2.72 to 2.79 Å. At a charge of −1, it has 4 Lu at 2.25 to 2.61 Å and 2 O at 2.65 to 2.73 Å, where O had 4 Lu at 2.16 to 2.38 Å and 2 O at 2.72 to 2.79 Å, and one O atom has moved 1.0 Å off its site.", "These energies put the crystal 14 meV per atom above its competing phases of other formulas, which is within the functional's error, so it is taken as level with them, which narrows the chemical potentials' range or fixes them.", "At a charge of −1 the extra electrons spread widely from each of the search's usual starting structures that settled in PBEsol, whose conduction band lies too low. So four distorted starting structures were relaxed again at a k-point where that band lies 0.44 eV higher. The lowest structure that kept those electrons localised was relaxed in r²SCAN at the usual k-point, and kept them there too.", "F₂ and O₂ are taken as no richer than at 1000 K and 1 bar, and all else is at 0 K. With the Fermi level less than 2.61 eV above the valence-band top its energy is below zero, so it would form until it had pushed the Fermi level back.", "Only the nearest neighbours are listed, so longer bonds may be left out. HSE06 often makes so wide a gap too narrow, by a few tenths of an eV or, in the widest, by over 2 eV, so levels may lie further from one edge or both than is given, and one just inside the true gap may be missed. The edges' error also passes into the formation energies of charged states, and of those with a shallow or localised carrier."]}, "run_times": {"this_property": ["Our DFT code, r²SCAN single point (54 atoms, 18 k-points): 12 s on 16 vCPUs (AMD EPYC).", "Our DFT code, HSE06 single point with band energies (54 atoms, 12 k-points, bands at 2 k-points): 5.2 min on 32 vCPUs (AMD EPYC).", "Our DFT code, r²SCAN single point with band energies (54 atoms, 45 k-points, bands at 4 k-points): 24 s on 16 vCPUs (AMD EPYC).", "Our DFT code, r²SCAN DFPT Γ-point phonons, permittivity and Born charges with their ground state (54 atoms, 18 k-points, further k-points of its own for the field's response): 8.8 min on 16 vCPUs (AMD EPYC).", "pydefect, finite-size charge corrections, 13 runs: 2 to 3 s each on 4 vCPUs, summing to 34 s.", "Its runs, timed or not, include those on the perfect crystal, and any on an element, but not those behind its hull of competing phases."]}}